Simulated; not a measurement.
{"formula": "La3Mn2C6", "space_group": "P6_3/m", "property": "magnetic moments under pressure", "method": {"name": "r²SCAN, from cells of slightly less and more volume with the shape and atoms relaxed, at 0 K", "program": "dft", "known_error": "In our tests of r²SCAN on three strongly magnetic metals, the net moment's fall with pressure was within 12% of the measured one in two of them, but three times too small in YFe₂, and in 29 crystals whose d ln m/d ln V was 1 or more, another meta-GGA found no magnetic order in half, and typically differed by a factor of two in the rest."}, "notes": ["The remaining notes are on the crystal's structure and ground state.", "r²SCAN can give a metal moments that are too large, or that the real one lacks, and can choose the wrong order."], "caution": "The crystal's structure or ground state is in some doubt; see the notes after the results.", "values": {"log_moment_slope_with_log_volume": null, "hydrostatic_bulk_modulus_GPa": null}, "structure": {"cell": {"a": 8.446, "c": 5.372}, "sites": [["La", "6h", 0.3912, 0.0735, 0.25], ["Mn", "2b", 0, 0, 0], ["Mn", "2c", "1/3", "2/3", 0.25], ["C", "6h", 0.0377, 0.7886, 0.25], ["C", "6h", 0.1523, 0.7208, 0.25]], "relaxed_in": "r²SCAN", "starting_structure": "a guess, made by putting other elements into another crystal's structure, and relaxing or resizing it with learned potentials"}, "ground_state": {"method": "r²SCAN", "program": "dft", "energy_above_hull_meV_per_atom": 27, "magnetic_order": "antiferromagnetic"}, "notes_on_the_results": {"notes": ["Under pressure the cell has a strain that costs next to nothing, so no slope is given.", "The remaining notes are on the crystal's structure and ground state.", "In its magnetic order, a distortion strains the crystal by up to 0.5% and shifts atoms by up to 0.06 Å, which is averaged out in the structure that is given."]}, "run_times": {"this_property": ["r²SCAN relaxation in a fixed cell, 5 runs (44 atoms, 60 k-points, spin-polarised): from 2.6 min to 6.5 min (both of those: 6 steps) on 16 vCPUs, summing to 22 min."]}}